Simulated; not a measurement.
{"formula": "Ba6SbSe4", "space_group": "Cmcm", "property": "orbital make-up of the electronic states", "method": {"name": "r²SCAN+rVV10, with Löwdin's projections of the states", "program": "our DFT code", "known_error": "In our tests on 61 crystals, our DFT code and VASP agreed within 0.05 eV on a centre and 1 point on a share nine times in ten, but another choice of orbitals often changes a share by 10 to 60% of itself, and typically moves a centre by 0.1 eV, or by 0.3 for an early metal's d and 0.7 for a metal's p."}, "notes": ["Our DFT code projects the states on free atoms' orbitals, made orthogonal by Löwdin's method, and our own script averages over energy, so counts and shares are approximate.", "A shell's centre is the mean energy of the middle 80% of its filled states, over all its element's atoms, and its marks are the means around their 10% and 90% points. Its count includes its share of the bonds, so a formally empty shell has one too.", "Energies are from the Fermi level, and states are counted down to −17 eV. A shell may have gaps between its marks, so its centre is a mean and needn't be a level. Weight in a distant band can pull a mark far out, and the centre too.", "Densities of states are of both spins, and are converged to about 5%, except beside narrow peaks and in dips. Those at the Fermi level are averaged over about 0.1 eV, so beside a steep edge they take in its tail.", "The rest of the states lies in shells that aren't named, such as most elements' outer s, or in no orbital, as between the atoms. Most metals' empty p shells aren't projected on, so their neighbours' counts and shares take in part of that weight.", "The empty d shell of Ba is projected on for the shares, and not for the counts.", "The d shell of Ba is wide enough to take in part of the neighbours' states, so its weight at the Fermi level can be too high.", "These states are calculated without spin–orbit coupling, which would split Ba 5p, Sb 5p and Se 4p.", "The remaining notes are on the crystal's structure and ground state.", "r²SCAN+rVV10 can give a metal moments that are too large, or that the real one lacks, and can choose the wrong order."], "caution": "The crystal's structure or ground state is in some doubt; see the notes after the results.", "values": {"filled_shells": {"Ba 5p": {"electrons_per_atom": 6.0, "centre_eV": -14.37, "lower_mark_eV": -14.9, "upper_mark_eV": -13.6}, "Sb 5s": {"electrons_per_atom": 1.8, "centre_eV": -8.54, "lower_mark_eV": -8.6, "upper_mark_eV": -8.5}, "Sb 5p": {"electrons_per_atom": 4.9, "centre_eV": -1.74, "lower_mark_eV": -2.3, "upper_mark_eV": -1.3}, "Se 4p": {"electrons_per_atom": 5.5, "centre_eV": -3.37, "lower_mark_eV": -4.0, "upper_mark_eV": -2.9}}, "states_at_the_fermi_level_per_eV_per_atom": 0.12, "mean_states_per_eV_per_atom_in_ranges_from_the_fermi_level": {"−1.5 to 0 eV": 0.11, "−0.3 to 0 eV": 0.29, "0 to 0.3 eV": 0.18, "0 to 1.5 eV": 0.53}, "shares_at_the_fermi_level_percent": {"Ba 5d": 76, "Se 4p": 3, "Sb 5p": 3, "the rest": 17}, "states_at_the_fermi_level_per_eV_per_atom_of_its_element": {"Ba 5d": 0.16, "Sb 5s": 0.004, "Sb 5p": 0.039, "Se 4p": 0.011}}, "structure": {"cell": {"a": 4.748, "b": 15.308, "c": 23.603}, "sites": [["Ba", "4a", 0, 0, 0], ["Ba", "4c", 0, 0.1732, 0.25], ["Ba", "8f", 0, 0.2727, 0.5858], ["Ba", "8f", 0, 0.4543, 0.1654], ["Sb", "4c", 0, 0.8403, 0.25], ["Se", "8f", 0, 0.0921, 0.1233], ["Se", "8f", 0, 0.3619, 0.0415]], "relaxed_in": "r²SCAN+rVV10", "starting_structure": "a calculated one from the Alexandria database"}, "ground_state": {"method": "r²SCAN+rVV10", "program": "our DFT code", "energy_above_hull_meV_per_atom": 34, "magnetic_order": "ferromagnetic", "kind_of_order_is_decided_in_this_method": false}, "notes_on_the_results": {"notes": ["Within 1.5 eV of the Fermi level the density of states, per eV and atom and averaged over about 0.1 eV, is highest (0.95) at +1.15 eV. Unaveraged, it is under 0.002, as in a gap or a very light band, from about −0.96 to −0.41 eV.", "The remaining notes are on the crystal's structure and ground state.", "The magnetic order is undecided, since a rougher run with opposed spins, which are slight within the atomic spheres, ended near or below parallel spins and wasn't followed up.", "The ground state's bands, in r²SCAN+rVV10, touch or overlap only slightly, and that functional can close a real gap."]}, "run_times": {"this_property": ["Our DFT code, r²SCAN+rVV10 single point with density of states, 2 runs (22 atoms, 192 k-points, 675-point k-mesh for the density of states, spin-polarised): 8.6 to 11 min each on 16 vCPUs (AMD EPYC).", "Of these, the runs added for the analysis of the shells (methods run: r²SCAN+rVV10) used 2.3 vCPU-hours.", "Of these, the runs added for the analysis of the Fermi level (methods run: r²SCAN+rVV10) used 2.8 vCPU-hours.", "A calculation may also rest on runs that weren't added for it."]}}